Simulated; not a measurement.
{"formula": "GdYH2I4", "space_group": "P-6m2", "property": "refractive index and optical absorption", "method": {"name": "r²SCAN+rVV10 by independent particles, moved to HSE06's gap, without excitons, local fields, phonons or spin–orbit coupling", "program": "dft", "known_error": "We have no test on magnets, and in our tests on 54 other crystals with direct gaps over 1.2 eV, it missed the refractive index measured below the gap by 3% on average."}, "notes": ["In a magnet one shift for all transitions is crude, and those within an ion's own shell, which colour many such crystals, are missing. Local fields would lower the index and the absorption most for light polarised perpendicular to its layers. In our tests on four layered semiconductors, that index less the one within the layers was 0.2 to 0.6 too high, so a large birefringence may be half the real one, and a small one many times too small or of the wrong sign. If p, d or f levels of I form a band edge, spin–orbit coupling mixes them, which can brighten a weak or forbidden transition, though not one that parity forbids, and can shrink the spread between polarisations. r²SCAN+rVV10 misplaces the f levels of Gd, so the transitions from or to them are unreliable.", "Spin–orbit coupling, which is left out, narrows the band gap by an estimated 0.30 eV, and may move the onsets by as much.", "The onsets share the error of HSE06's gap. In our tests on 150 semiconductors to which it gave 1 to 4 eV, HSE06 missed the measured gap by 0.3 eV on average, and was up to about 1 eV too narrow in ionic ones.", "The remaining notes are on the crystal's structure and ground state.", "The gap of a halide in r²SCAN+rVV10 is typically 25 to 35% too narrow, by our tests.", "With spin–orbit coupling a gap in r²SCAN+rVV10 is usually too narrow, so it needn't be nearer the real one than the gap without.", "r²SCAN+rVV10 can choose the wrong magnetic order, or give one to a crystal that really has none."], "caution": "The crystal's structure or ground state is in some doubt; see the notes after the results.", "structure": {"cell": {"a": 4.003, "c": 15.452}, "sites": [["Gd", "1a", 0, 0, 0], ["Y", "1b", 0, 0, 0.5], ["H", "1c", "1/3", "2/3", 0], ["H", "1f", "2/3", "1/3", 0.5], ["I", "2h", "1/3", "2/3", 0.3637], ["I", "2i", "2/3", "1/3", 0.1377]], "relaxed_in": "r²SCAN+rVV10", "starting_structure": "a calculated one from the Open Quantum Materials Database"}, "values": {"refractive_index_at_long_wavelengths": 2.23, "electronic_permittivity": 4.98, "refractive_index_at_589_nm": 2.31, "refractive_index_at_589_nm_by_polarisation": {"across c": 2.32, "along c": 2.3}, "birefringence_at_long_wavelengths": 0.017, "birefringence_at_589_nm": 0.025, "abbe_number": 21, "onset_of_direct_absorption_at_1_per_μm_eV": 4.14, "onset_above_band_gap_eV": 0.48, "onset_of_direct_absorption_at_10_per_μm_eV": 4.7, "direct_absorption_at_589_nm_per_μm": 0, "efficiency_of_an_ideal_solar_cell_0.5_μm_thick_by_direct_absorption_percent": 0.0}, "ground_state": {"method": "r²SCAN+rVV10", "program": "dft", "energy_above_hull_meV_per_atom": 0, "magnetic_order": "antiferromagnetic"}, "notes_on_the_results": {"notes": ["Every transition is moved up by 1.13 eV, which makes the least direct gap 3.84 eV, as in HSE06. The band gap in HSE06 is 3.66 eV, and without phonons nothing is absorbed between the two.", "The transition across r²SCAN+rVV10's least direct gap is weak: its Kane energy 2|p|²/m is 0.03 eV, as a mean over polarisations (0.04 across c and 0.00 along c). That is summed over the 2 transitions within about 0.03 eV of the lowest. The first transition at that point whose mean Kane energy is 1 eV or more lies 0.91 eV higher.", "Direct absorption that is under 1 per μm, but can still matter in a thick piece, begins at the least direct gap of 3.84 eV.", "Some polarisation reaches 1 per μm at 3.98 eV, and at 4.18 eV all of them do, a spread of 0.20 eV. By axis, it is first reached at 4.12 eV across c and 3.98 eV along c. In between, the strongest absorption falls back to 0.83 per μm, at 4.07 eV.", "Up to 11 eV, the mean ε₂, smoothed by 0.1 eV, has peaks of 9.5 at 6.4 eV and 5.0 at 9.7 eV.", "The remaining notes are on the crystal's structure and ground state.", "The ground state's band edges weren't searched for again with spin–orbit coupling, so its gap with that may be too wide."]}, "run_times": {"this_property": ["HSE06 single point with band energies (32 atoms, 9 k-points, bands at 6 k-points, spin-polarised): 5.2 min on 32 vCPUs (Intel Xeon).", "r²SCAN+rVV10 single point with independent-particle optics (32 atoms, 144 k-points, 419 bands, k·p interpolation between the k-points, spin-polarised): 13 min on 16 vCPUs (Intel Xeon).", "r²SCAN+rVV10 single point with independent-particle optics (32 atoms, 144 k-points, 1 k-point for the optics, 134 empty bands, spin-polarised): 11 min on 16 vCPUs (AMD EPYC).", "Together these used 9.1 vCPU-hours."]}}